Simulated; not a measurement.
{"formula": "Rb2DyYTe4", "space_group": "P2/m", "property": "band gap", "method": {"name": "HSE06, without phonons or spin–orbit coupling, but for the values that name the coupling", "program": "our DFT code", "known_error": "In our tests on six semiconductors with 4f electrons in the core, HSE06's gap was narrower than the measured one, mostly an edge of absorption, by 0.35 eV on average and by up to 0.6."}, "notes": ["Real 4f levels can lie within the gap, and absorb light below it.", "Coordinates of k are in the reciprocal axes of the conventional cell.", "The remaining notes are on the crystal's structure and ground state.", "Dy is calculated as trivalent, with its 4f electrons held in the core, so their moment and levels are left out. Its PAW file is pslibrary's, regenerated with an added f projector that was set by agreement with VASP.", "The ground state's values with spin–orbit coupling are our DFT code's without it, plus the changes that VASP finds in r²SCAN, since our DFT code can't add it with our PAW files that hold 4f electrons in the core."], "caution": "The crystal's structure or ground state is in some doubt; see the notes after the results.", "values": {"band_gap_eV": 1.97, "gap_type": "direct", "valence_top_at": "Γ", "conduction_bottom_at": "Γ", "least_direct_gap_eV": 1.97, "band_gap_with_spin_orbit_eV": 1.67, "least_direct_gap_with_spin_orbit_eV": 1.67}, "structure": {"cell": {"a": 7.763, "b": 4.482, "c": 8.822, "beta": 107.06}, "sites": [["Rb", "1a", 0, 0, 0], ["Rb", "1e", 0.5, 0.5, 0], ["Dy", "1f", 0, 0.5, 0.5], ["Y", "1g", 0.5, 0, 0.5], ["Te", "2m", 0.2333, 0, 0.7017], ["Te", "2n", 0.2654, 0.5, 0.298]], "relaxed_in": "r²SCAN+rVV10", "starting_structure": "a calculated one from the Alexandria database"}, "ground_state": {"method": "r²SCAN+rVV10", "program": "our DFT code", "energy_above_hull_meV_per_atom": 0, "band_gap_eV": 1.59, "band_gap_with_spin_orbit_eV": 1.29, "magnetic_order_without_4f_moments": "none"}, "notes_on_the_results": {"notes": ["The conduction bands are as low at the zone-boundary point k = (0.5, 0.5, −0.5), to within 0.01 eV.", "The gap with spin–orbit coupling is HSE06's, less the 0.30 eV that the coupling takes from the gap in VASP's r²SCAN on this structure. That is only an estimate, and may be too wide, since VASP's band edges weren't searched for. The least direct gap with it is estimated in the same way. The coupling can't be added in our DFT code, since our PAW files with 4f electrons in the core are only scalar-relativistic.", "The remaining notes are on the crystal's structure and ground state.", "The ground state's band edges weren't searched for again with spin–orbit coupling, so its gap with that may be too wide."]}, "run_times": {"this_property": ["Our DFT code, HSE06 single point with band energies (8 atoms, 45 k-points, bands at 4 k-points): 2.8 min on 16 vCPUs (Intel Xeon)."]}}